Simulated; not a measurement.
{"formula": "Hf2MoNi", "space_group": "P4/mmm", "property": "optical response and colour of a metal", "method": {"name": "r²SCAN", "program": "dft", "known_error": "In our tests on 21 metals, its reflectance near 633 nm missed the measured one by 4 percentage points in the median, but by 19 to 28 in copper, TiN and AuAl₂, and in an earlier test by 38 in VN."}, "notes": ["The spectrum is that of independent particles, without local fields or spin–orbit coupling. The free electrons' damping isn't calculated, but taken as 0.1 eV. The transitions between bands are smeared by 0.1 eV, and their lifetimes, which would smooth peaks and dips, are left out.", "A reflectance is a flat surface's at normal incidence, and the colour is that of its mirror reflection in daylight. They and ε are means over polarisations. The film is free-standing and has that mean ε, and the sunlight is AM1.5G. The sphere is far smaller than the wavelength, and a value for a range is a mean over photon energy. The dip is the lowest clear local minimum from 390 to 750 nm, and its place is only rough.", "The lowest plasmon is taken as the first energy at which ε₁ rises through zero with an ε₂ under 2, or under 5 if that zero is sharp. The strongest peak of energy loss can lie far higher. Over 8 eV ε₁ often grazes zero, so the plasmon can be many eV wide, and another zero could have counted. Its energy hasn't been tested against measurement."], "structure": {"cell": {"a": 3.271, "c": 6.359}, "sites": [["Hf", "2g", 0, 0, 0.2526], ["Mo", "1c", 0.5, 0.5, 0], ["Ni", "1d", 0.5, 0.5, 0.5]], "relaxed_in": "r²SCAN", "starting_structure": "a calculated one from the Alexandria database"}, "values": {"unscreened_plasma_energy_of_free_electrons_eV": 4.91, "least_unscreened_plasma_energy_over_polarisations_eV": 4.41, "polarisation_of_plasmon_and_onset": "across c", "lowest_plasmon_eV": 12.45, "interband_onset_eV": null, "reflectance_percent": {"450 nm": 45, "550 nm": 53, "633 nm": 54, "650 nm": 55}, "permittivity_at_633_nm": {"ε1": -1.0, "ε2": 20}, "dip_in_reflectance": {"wavelength_nm": 430, "reflectance_percent": 44}, "interband_ε2": {"0.5 eV": 64, "0.75 eV": 53, "1 eV": 41, "1.25 eV": 30, "1.5 eV": 25, "2 eV": 20, "3 eV": 16, "5 eV": 15}, "plasmonic_quality_−ε1/ε2_at_633_nm": 0.05, "colour_CIELAB": {"L*": 78, "a*": -1, "b*": 7, "C*": 7}, "sunlight_absorbed_by_an_opaque_piece_percent": 40, "daylight_through_a_10_nm_film_percent": 25, "width_of_hyperbolic_range_eV": 0.0, "absorption_of_a_small_sphere_in_water_um2_per_um3": {"400 to 700 nm": 14, "700 to 1350 nm": 5.1}, "mean_interband_ε2_from_800_to_2500_nm": 42}, "ground_state": {"method": "r²SCAN", "program": "dft", "energy_above_hull_meV_per_atom": 80, "magnetic_order": "none"}, "notes_on_the_results": {"notes": ["The free electrons' plasma energy is 4.91 eV (5.1 across c and 4.4 along c). The plasmon is given for light polarised across c, where the crystal conducts best. That polarisation's ε₁ first rises through zero at 2.74 eV, but with an ε₂ of 12 that is too damped to count as a plasmon. The lowest zero that is sharp, or has little loss, is the plasmon at 12.45 eV.", "Up to 8 eV, the mean ε₂ of the transitions between bands has a local peak of 18 at 3.6 eV. For light polarised across c, the ε₂ of the transitions between bands is already over 1 at 0.3 eV, the lowest energy that is looked at, so no onset is given. A clear window, in which it stays under 1 just above the plasmon, is looked for only where the plasmon lies under 5 eV.", "At 633 nm, by axis, ε is −3.8 + 23i across c and 4.6 + 15i along c. Depending on the polarisation, it reflects 59% across c and 45% along c, a contrast of 14 points.", "The absorption of a small sphere of it in water has no strong, clear peak between 0.5 and 5 eV, but rises to 36 μm² per μm³ by 5 eV. The sphere's plasmon needs ε₁ near −3.5 and a small ε₂.", "From 1.71 eV to 2.74 eV, ε₁ is negative for one polarisation and positive for another, and that is the widest of several such stretches. But to count as hyperbolic it has to be larger in size than ε₂ in both, and no such range is 0.05 eV wide. Within that stretch it comes nearest at 2.20 eV, where ε is −5.1 + 19i across c and 7.0 + 15i along c."]}, "run_times": {"this_property": ["r²SCAN single point with independent-particle optics (4 atoms, 968 k-points, 484-point k-mesh for the optics, 85 bands, k·p interpolation between the k-points): 54 s on 4 vCPUs (AMD EPYC)."]}}